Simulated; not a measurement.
{"formula": "Sr3Ag2Ga7", "space_group": "R-3m", "property": "plasma frequency and Fermi velocity", "method": {"name": "r²SCAN", "program": "The DFT code and BoltzTraP2 26.3.1", "known_error": "In our tests on 28 metals, its plasma frequencies missed the measured ones by 13% in the median and were mostly too high, most of all in the magnets Fe and FeSn, at 1.7 and 2.6 times the measured."}, "notes": ["BoltzTraP2 interpolated the bands from 1794 irreducible k-points. The sums over the Fermi surface are at 300 K, without spin–orbit coupling. The plasma frequency is Drude's, unscreened. All electrons are taken to have one mean free path λ, which isn't calculated. Correlations that make electrons heavier are left out."], "structure": {"cell": {"a": 5.719, "c": 27.183}, "sites": [["Sr", "3a", 0, 0, 0], ["Sr", "6c", 0, 0, 0.1422], ["Ag", "6c", 0, 0, 0.3376], ["Ga", "3b", 0, 0, 0.5], ["Ga", "18h", 0.1609, 0.8391, 0.2518]], "relaxed_in": "r²SCAN", "starting_structure": "a calculated one from the Alexandria database"}, "values": {"plasma_frequency_eV": 5.15, "rms_fermi_velocity_1e5_m_per_s": 7.56, "resistivity_times_mean_free_path_1e-16_ohm_m2": 15.0, "lowest_plasma_frequency_eV": 4.27, "highest_plasma_frequency_eV": 5.54, "resistivity_times_mean_free_path_along_best_axis_1e-16_ohm_m2": 13.4, "resistivity_times_mean_free_path_along_worst_axis_1e-16_ohm_m2": 19.7}, "ground_state": {"method": "r²SCAN", "program": "dft", "energy_above_hull_meV_per_atom": 104, "magnetic_order": "none"}, "notes_on_the_results": {"notes": ["The plasma frequency is 5.54 eV in the ab plane and 4.27 along c, with a root mean square of 5.15. On their own k-mesh, these sums have 0.38 states per eV and atom at the Fermi level.", "The resistivity times λ is 13.4 × 10⁻¹⁶ Ω m² in the ab plane and 19.7 along c, with a harmonic mean of 15.0."]}, "run_times": {"this_property": ["r²SCAN single point with band energies (12 atoms, 196 k-points, bands at 40 k-points): 23 s on 4 vCPUs (AMD EPYC).", "r²SCAN single point with band energies, 9 runs (12 atoms, 196 k-points): from 16 s (bands at 98 k-points) to 41 s (bands at 897 k-points) on 16 vCPUs (AMD EPYC), summing to 4.4 min.", "BoltzTraP2, band interpolation and Boltzmann transport, 5 runs (12 atoms): from 8 s (5 bands, 40 irreducible k-points) to 22 s (6 bands, 1,794 irreducible k-points) on 4 vCPUs (Intel Xeon), summing to 59 s.", "Together these used 76 vCPU-minutes."]}}